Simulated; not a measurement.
{"formula": "Ti3In", "space_group": "I4/mmm", "property": "Bader charges", "method": {"name": "r²SCAN, with Bader's analysis of the density", "program": "our DFT code", "known_error": "In our tests on over 100 crystals, our DFT code's and VASP's mean charges of an element differed by 0.01 e in the median, and by about 0.3 e at most, in perchlorates, where our DFT code's match a calculation with all the electrons."}, "notes": ["Sites are numbered by element in the order of the structure's list, and are given only where an element's atoms differ by 0.05 e or more.", "A Bader charge is not an oxidation state: in a salt it's usually smaller, and in an alloy it also counts how the atoms share the space.", "Our own script averages the atoms' charges, and gives any maximum of the density on a bond between two like atoms of a non-metal or metalloid to those atoms.", "Electrons between the atoms, as in an electride, count as an atom's unless the density has a maximum there.", "The remaining notes are on the crystal's structure and ground state.", "r²SCAN can give a metal moments that are too large, or that the real one lacks, and can choose the wrong order."], "caution": "The crystal's structure or ground state is in some doubt; see the notes after the results.", "structure": {"cell": {"a": 4.066, "c": 8.83}, "sites": [["Ti", "2a", 0, 0, 0], ["Ti", "4d", 0, 0.5, 0.25], ["In", "2b", 0, 0, 0.5]], "relaxed_in": "r²SCAN", "starting_structure": "a calculated one from the Open Quantum Materials Database"}, "values": {"mean_charges_e": {"Ti": 0.5, "In": -1.51}, "charges_of_unlike_sites_e": {"Ti1": 0.46, "Ti2": 0.52}, "mean_basin_volumes_Å3": {"Ti": 15.4, "In": 26.8}}, "ground_state": {"method": "r²SCAN", "program": "our DFT code", "energy_above_hull_meV_per_atom": 0, "magnetic_order": "antiferromagnetic"}, "notes_on_the_results": {"notes": ["The remaining notes are on the crystal's structure and ground state.", "In its magnetic order, a distortion strains the crystal by up to 1.5% and shifts atoms by up to 0.02 Å, which is averaged out in the structure that is given."]}, "run_times": {"this_property": ["Our DFT code, r²SCAN single point with Bader charges (8 atoms, 1,600 k-points, spin-polarised): 91 s on 16 vCPUs (Intel Xeon)."]}}